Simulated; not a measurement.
{"formula": "CuP2O6", "space_group": "C2/c", "property": "magnetic ground state among collinear orders", "method": {"name": "r²SCAN", "program": "dft", "known_error": "On insulators without a U in our tests, it told rightly whether a magnet has a net moment or is an antiferromagnet in 124 of 135, missed measured ordered moments by 0.4 μB on average, and gave an order to 9 of 22 that really have none. Its competing phases and elements may have used one too. Put on one zero, their energies agreed within 0.13 meV per atom in nine of ten, but about one magnetic run in fifty ended in another state."}, "notes": ["The moments are spins alone, and a site's is that within a sphere whose radius is about 0.4 of its atom's shortest bond.", "A label such as Cu1 counts that element's sites, in the structure's order."], "caution": "Some of these results are doubtful; see the notes after them.", "structure": {"cell": {"a": 12.777, "b": 8.054, "c": 9.526, "beta": 118.61}, "sites": [["Cu", "4c", 0.25, 0.25, 0], ["Cu", "4e", 0, 0.5544, 0.25], ["P", "8f", 0.0113, 0.2432, 0.4769], ["P", "8f", 0.1865, 0.0052, 0.1959], ["O", "8f", 0.0364, 0.2674, 0.9078], ["O", "8f", 0.0451, 0.3882, 0.4127], ["O", "8f", 0.0823, 0.1329, 0.1685], ["O", "8f", 0.125, 0.1245, 0.5528], ["O", "8f", 0.2196, 0.4078, 0.8284], ["O", "8f", 0.2263, 0.0705, 0.8542]], "relaxed_in": "r²SCAN", "starting_structure": "a measured one from the Crystallography Open Database"}, "values": {"magnetic_order": "antiferromagnetic", "kind_of_order_is_decided_in_this_method": false, "net_moment_μB_per_formula_unit": 0.0, "site_moments_μB": {"Cu1": [0.75, -0.75], "Cu2": [0.76, -0.76], "O1": [0.04, -0.04], "O2": [0.04, -0.04], "O5": [0.04, -0.04]}, "list_of_orders": [{"order": "spins opposed in all of the Cu1–Cu2 pairs at 3.33 Å, all of the Cu2–Cu2 pairs at 4.84 Å and none of the Cu1–Cu1 pairs at 5.86 Å", "energy_meV_per_magnetic_atom": -4.4}, {"order": "the ground state's order (spins opposed in half of the Cu1–Cu2 pairs at 3.33 Å, all of the Cu2–Cu2 pairs at 4.84 Å and all of the Cu1–Cu1 pairs at 5.86 Å)", "energy_meV_per_magnetic_atom": -4.3}, {"order": "spins opposed in none of the Cu1–Cu2 pairs at 3.33 Å, all of the Cu2–Cu2 pairs at 4.84 Å and none of the Cu1–Cu1 pairs at 5.86 Å", "energy_meV_per_magnetic_atom": -4.3}, {"order": "parallel spins", "energy_meV_per_magnetic_atom": 0}]}, "ground_state": {"method": "r²SCAN", "program": "dft", "energy_above_hull_meV_per_atom": 0}, "notes_on_the_results": {"notes": ["By their coarse meshes of k-points, the list's energies can be several meV off.", "The magnetic order is undecided, since the lowest states are too close to rank with confidence. One of them has a net moment of 0.5 μB per formula unit, and the values are for another. Spins are opposed in half of the Cu1–Cu2 pairs at 3.33 Å. The spins form (001) layers 2.1 Å apart, two up and two down.", "This is the lowest state found from ten collinear starts. The list's distances and energies, per Cu, are from rougher runs with fewer k-points, on the structure relaxed from parallel spins. With the full k-points, and relaxed only where that promised a gain, this state lies 4.3 meV per Cu below parallel spins. Relaxing this order promised next to no gain, so its structure is the one to which the parallel start relaxed. The gap depends on the order: in r²SCAN and on the same k-points, another state, with a net moment of 0.5 μB per formula unit, has a gap that is 0.06 eV narrower. The list leaves out further states, from −4.1 up.", "Without a U, the gap in r²SCAN of a compound with moments on an open d shell can be several times too narrow."]}}